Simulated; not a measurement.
{"formula": "HfZrCoSi2", "space_group": "C2/m", "property": "magnetic moments under pressure", "method": {"name": "r²SCAN, from cells of slightly less and more volume with the shape and atoms relaxed, at 0 K", "program": "dft", "known_error": "In our tests of r²SCAN on three strongly magnetic metals, the net moment's fall with pressure was within 12% of the measured one in two of them, but three times too small in YFe₂, and in 29 crystals whose d ln m/d ln V was 1 or more, another meta-GGA found no magnetic order in half, and typically differed by a factor of two in the rest."}, "notes": ["The values leave out spin–orbit coupling.", "The remaining notes are on the crystal's structure and ground state.", "r²SCAN can give a metal moments that are too large, or that the real one lacks, and can choose the wrong order."], "values": {"log_moment_slope_with_log_volume": 2.56, "hydrostatic_bulk_modulus_GPa": 166}, "structure": {"cell": {"a": 9.787, "b": 3.893, "c": 9.379, "beta": 118.4}, "sites": [["Hf", "4i", 0.0004, 0, 0.1734], ["Zr", "4i", 0.1872, 0, 0.6005], ["Co", "4i", 0.2744, 0, 0.1258], ["Si", "4i", 0.3563, 0, 0.9304], ["Si", "4i", 0.488, 0, 0.6247]], "relaxed_in": "r²SCAN", "starting_structure": "a calculated one from the Open Quantum Materials Database"}, "ground_state": {"method": "r²SCAN", "program": "dft", "energy_above_hull_meV_per_atom": 0, "magnetic_order": "antiferromagnetic"}, "notes_on_the_results": {"notes": ["With 2% less and more volume (steps of 0.02 in ln V), and the shape and atoms relaxed, in the same magnetic order, the pressure changes by +3.47 and −3.18 GPa, which is a bulk modulus of 166 GPa. Each 1% of volume changes a by 0.31%, b by 0.35% and c by 0.35%, and the angles too.", "The integral of the spin density's size, which is 0.24 μB per atom, changes by −5.17% when squeezed and by +5.05% when stretched, so d ln m/d ln V is 2.56."]}, "run_times": {"this_property": ["r²SCAN relaxation in a fixed cell, 7 runs (20 atoms, 270 k-points, spin-polarised): from 97 s (2 steps) to 3.8 min (5 steps) on 16 vCPUs (AMD EPYC), summing to 17 min."]}}